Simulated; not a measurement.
{"formula": "Sr3CrN4", "space_group": "Pnma", "property": "orbital make-up of the electronic states", "method": {"name": "r²SCAN, with Löwdin's projections of the states", "program": "our DFT code", "known_error": "In our tests on 61 crystals, our DFT code and VASP agreed within 0.05 eV on a centre and 1 point on a share nine times in ten, but another choice of orbitals often changes a share by 10 to 60% of itself, and typically moves a centre by 0.1 eV, or by 0.3 for an early metal's d and 0.7 for a metal's p."}, "notes": ["Our DFT code projects the states on free atoms' orbitals, made orthogonal by Löwdin's method, and our own script averages over energy, so counts and shares are approximate.", "A shell's centre is the mean energy of the middle 80% of its filled states, over all its element's atoms, and its marks are the means around their 10% and 90% points. Its count includes its share of the bonds, so a formally empty shell has one too.", "What a shell has below the lowest energy that is counted, as in the 2s bands of N, O and F, is left out, so its count can be short.", "Energies are from the valence-band top, and states are counted down to −12 eV. A shell may have gaps between its marks, so its centre is a mean and needn't be a level. Weight in a distant band can pull a mark far out, and the centre too.", "The shares of the highest filled and the lowest empty state are means over any states that are degenerate with them. Those within 0.3 eV can differ, since a flatter band nearby can outweigh that state.", "The rest of the states lies in shells that aren't named, such as most elements' outer s, or in no orbital, as between the atoms. Most metals' empty p shells aren't projected on, so their neighbours' counts and shares take in part of that weight.", "The empty d shell of Sr is projected on for the shares, and not for the counts.", "The d shell of Sr is wide enough to take in part of the neighbours' states, so its weight in the filled states can be too high.", "The remaining notes are on the crystal's structure and ground state.", "The gap in r²SCAN is typically 20 to 30% too narrow, by our tests."], "caution": "The crystal's structure or ground state is in some doubt; see the notes after the results.", "structure": {"cell": {"a": 7.412, "b": 8.874, "c": 7.617}, "sites": [["Sr", "4c", 0.1513, 0.25, 0.0693], ["Sr", "8d", 0.0518, 0.5441, 0.2818], ["Cr", "4c", 0.2171, 0.25, 0.5127], ["N", "4c", 0.0014, 0.25, 0.4264], ["N", "4c", 0.2013, 0.25, 0.7425], ["N", "8d", 0.1709, 0.5866, 0.9513]], "relaxed_in": "r²SCAN", "starting_structure": "a calculated one from the Alexandria database"}, "values": {"filled_shells": {"Cr 3d": {"electrons_per_atom": 4.2, "centre_eV": -3.18, "lower_mark_eV": -3.6, "upper_mark_eV": -2.6}, "N 2p": {"electrons_per_atom": 4.4, "centre_eV": -1.9, "lower_mark_eV": -3.4, "upper_mark_eV": -0.4}}, "shares_within_0.3_eV_of_the_valence_band_top_percent": {"N 2p": 88, "Sr 4d": 8, "Cr 3d": 1, "the rest": 3}, "shares_within_0.3_eV_of_the_conduction_band_bottom_percent": {"Cr 3d": 53, "Sr 4d": 22, "N 2p": 18, "the rest": 7}, "shares_of_the_highest_filled_state_percent": {"N 2p": 91, "Sr 4d": 6, "Cr 3d": 1, "the rest": 2}, "shares_of_the_lowest_empty_state_percent": {"Cr 3d": 57, "Sr 4d": 22, "N 2p": 14, "the rest": 7}}, "ground_state": {"method": "r²SCAN", "program": "our DFT code", "energy_above_hull_meV_per_atom": 38, "magnetic_order": "none"}, "notes_on_the_results": {"notes": ["The remaining notes are on the crystal's structure and ground state.", "The crystal lies 38 meV per atom above another structure of this formula, a measured one (COD 8100364) in space group Pbca."]}, "run_times": {"this_property": ["Our DFT code, r²SCAN single point with density of states, 2 runs (32 atoms, 48 k-points, 448-point k-mesh for the density of states): 48 to 90 s each on 16 vCPUs.", "Of these, the runs added for the analysis of the shells (methods run: r²SCAN) used 24 vCPU-minutes.", "Of these, the runs added for the analysis of the band edges (methods run: r²SCAN) used 13 vCPU-minutes.", "A calculation may also rest on runs that weren't added for it."]}}